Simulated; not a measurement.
{"formula": "ZrRh3", "space_group": "Pm-3m", "property": "relaxed structure and ground state", "method": {"name": "HSEsol", "program": "dft", "in_general": "The crystal is relaxed with density functional theory in a plane-wave PAW code, using HSEsol, a hybrid of PBEsol with a quarter of exact exchange at short range, with spin. DFT starts from a learned potential's guess (PET-MAD or PET-OMat) where that lies near the starting structure, and from the starting structure too where the guess goes far. A few collinear magnetic orders are tried wherever a moment survives, and the relaxation keeps the starting symmetry unless such an order lowers it. All this is at 0 K, for perfectly ordered crystals, without zero-point energy, spin–orbit coupling, a Hubbard U or long-range dispersion forces. Here r²SCAN relaxes each crystal first and searches its magnetic orders. HSEsol then relaxes it again on a coarser k-mesh, and its energy is corrected to the usual mesh by the change that r²SCAN shows between the two. In HSE06, where we tested it, that leaves an error of about 2 meV per atom in an insulator, and up to 20 in a metal. Where both functionals give a crystal no moments and a gap of over 0.15 eV, and r²SCAN shows that the coarser mesh displaces its structure, that is corrected in the same way.", "caveats": ["HSEsol keeps HSE06's screening length, which HSE06's authors chose partly by its agreement with 13 solids' measured band gaps."]}, "notes": ["HSEsol began from r²SCAN's result, and ran on a coarser k-mesh. Its energy is corrected to the usual mesh by the change that r²SCAN shows between the two, which in a metal leaves it uncertain by 5 to 20 meV per atom."], "structure": {"cell": {"a": 3.88}, "sites": [["Zr", "1a", 0, 0, 0], ["Rh", "3c", 0, 0.5, 0.5]], "relaxed_in": "HSEsol", "starting_structure": "a measured one from the Crystallography Open Database", "before_relaxation": {"space_group": "Pm-3m", "cell": {"a": 3.92}, "sites": [["Zr", "1a", 0, 0, 0], ["Rh", "3c", 0, 0.5, 0.5]]}}, "values": {"volume_Å3_per_atom": 14.6, "density_g_per_cm3": 11.37, "formation_energy_eV_per_atom": -0.894, "band_gap_eV": 0.0, "magnetic_order": "none"}, "measured": ["Measured at an unlisted temperature: a = 3.920 Å (Institute of Physics Conference Series 37, 85, 1978; COD 1539035). The relaxed volume is 3.0% smaller."], "notes_on_the_results": {"notes": ["Relaxed ZrRh₃: space group Pm-3m, 4 atoms in the primitive cell, 14.60 Å³ per atom, 11.37 g/cm³", "Neighbours: Zr has 12 Rh at 2.74 Å [cuboctahedron]. Rh has 4 Zr at 2.74 Å and 8 Rh at 2.74 Å [cuboctahedron]. The shortest Zr–Zr distance is 3.88 Å.", "Formation energy: −0.894 eV per atom, from ω-Zr (space group P6/mmm; HSEsol puts this form 12 meV per atom lower than hcp Zr) and fcc Rh (space group Fm-3m).", "Magnetism: no moments. No lower state with moments came from a search in r²SCAN, or from a start with high spins in HSEsol.", "r²SCAN had relaxed the crystal to 15.17 Å³ per atom.", "Band gap (HSEsol): none, so it is a metal."]}, "run_times": {"this_calculation": ["r²SCAN single point, 13 runs: from 3 s (4 atoms, 500 k-points, spin-polarised, light settings) to 10 s (8 atoms, 432 k-points, spin-polarised, light settings) on 4 vCPUs, summing to 69 s.", "r²SCAN relaxation, 2 runs (4 atoms, 4 steps): 4 s (686 k-points) and 9 s (3,456 k-points) on 4 vCPUs (AMD EPYC).", "HSEsol single point, 3 runs (4 atoms, 500 k-points): from 24 s to 70 s (spin-polarised) on 16 vCPUs, summing to 2.5 min.", "HSEsol relaxation (4 atoms, 500 k-points, 5 steps): 69 s on 16 vCPUs (AMD EPYC).", "Together these used 65 vCPU-minutes."]}}